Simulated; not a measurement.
{"formula": "SrO2", "space_group": "C2/c", "property": "electric field gradients and quadrupole couplings", "method": {"name": "r²SCAN", "program": "dft", "known_error": "In our tests on 74 crystals, 83 quadrupole couplings of various elements lay typically 10% from the measured ones, and within 25% four times in five, though small ones can be far off."}, "notes": ["The gradients are for atoms at rest. Vzz is the tensor's principal value of largest size. A coupling is the size of eQVzz/h, for the isotope's tabulated quadrupole moment Q (Stone, IAEA, INDC(NDS)-0833, 2021).", "The remaining notes are on the crystal's structure and ground state.", "The gap in r²SCAN is typically 20 to 30% too narrow, by our tests."], "values": {"sites": {"Sr": {"Vzz_1e21_V_per_m2": -1.76, "asymmetry": 0.59, "isotope": "87Sr", "quadrupole_coupling_size_MHz": 13.0, "highest_NQR_line_MHz": 2.1}, "O": {"Vzz_1e21_V_per_m2": 29.6, "asymmetry": 0.07, "Vzz_axis": "towards a neighbouring O", "isotope": "17O", "quadrupole_coupling_size_MHz": 18.3, "highest_NQR_line_MHz": 5.5}}}, "structure": {"cell": {"a": 7.45, "b": 3.738, "c": 7.242, "beta": 119.56}, "sites": [["Sr", "4e", 0, 0.1773, 0.25], ["O", "8f", 0.171, 0.3242, 0.0245]], "relaxed_in": "r²SCAN", "starting_structure": "a calculated one from the Open Quantum Materials Database"}, "ground_state": {"method": "r²SCAN", "program": "dft", "energy_above_hull_meV_per_atom": 0, "magnetic_order": "none"}, "notes_on_the_results": {"notes": ["Among the atoms of O, Vzz lies along 2 different directions.", "By Löwdin's projections, O's p orbital along the axis of Vzz holds 1.04 electrons, and the two across it 1.81 each on average. These counts move charge from anions to cations, so they compare only between sites with like neighbours, and to about 0.03 electron. In our tests such counts followed large changes of a gradient, but not always those of about 10%."]}, "run_times": {"this_property": ["r²SCAN single point with electric field gradients (6 atoms, 450 k-points): 4 s on 4 vCPUs (AMD EPYC).", "r²SCAN single point (6 atoms, 450 k-points): 9 s on 4 vCPUs (AMD EPYC).", "Together these used 52 vCPU-seconds."]}}